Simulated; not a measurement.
{"material": "amorphous Hf₉₂Ge₈ oxide", "nominal_atomic_percent": {"Ge": 2.67, "Hf": 30.67, "O": 66.67}, "how_its_cells_were_made": "The learned potential PET-MAD-S 1.6 cooled 6 melts of about 100 atoms (starting temperature 4100 to 4400 K) at 91 to 97 K/ps, with its pressure corrected to DFT's, to 45% of their starting temperature, and then to 300 K in a few ps. VASP, in r²SCAN+rVV10 without spin, then relaxed each glass's atoms and volume at 0 K. Springs kept the hot anions from pairing. So fast a quench leaves more disorder than a real glass has, and the composition may really crystallise or unmix.", "cell": "Number 6 of 6. One cell's values scatter about the glass's.", "atoms_in_the_cell": {"Ge": 3, "Hf": 30, "O": 66}, "structure": {"method": "A learned potential's quench, last relaxed in r²SCAN+rVV10 by our DFT code.", "cubic_cell_side_angstrom": 10.776, "positions_angstrom": {"Ge": [[5.28, 8.88, 6.69], [9.91, 3.99, 0.89], [2.8, 6.04, 10.47]], "Hf": [[2.79, 6.82, 7.48], [4.65, 4.55, 5.65], [8.78, 7.29, 10.51], [7.55, 7.39, 5.55], [10.14, 10.3, 0.73], [7.57, 1.92, 2.16], [1.99, 2.21, 0.03], [6.09, 5.76, 8.4], [5.65, 7.92, 0.39], [7.52, 2.56, 9.5], [3.64, 9.74, 2.51], [7.24, 10.28, 8.52], [0.14, 6.6, 5.37], [10.04, 9.7, 4.92], [10.36, 8.78, 8.22], [2.2, 9.37, 10.05], [6.16, 1.01, 5.29], [5.18, 4.01, 0.65], [1.23, 3.58, 6.11], [3.66, 1.79, 3.53], [7.89, 4.16, 6.26], [0.52, 1.34, 3.14], [6.91, 5.4, 3.04], [2.07, 4.52, 2.77], [9.71, 1.57, 7.01], [4.86, 0.68, 10.54], [9.62, 4.0, 3.84], [7.39, 9.33, 2.75], [10.57, 4.87, 8.84], [1.04, 7.87, 2.13]], "O": [[2.53, 2.66, 1.92], [10.3, 10.3, 2.91], [8.22, 0.03, 1.35], [8.12, 9.43, 4.75], [2.25, 0.31, 3.31], [8.87, 3.68, 8.21], [9.47, 5.32, 10.59], [0.34, 5.28, 6.97], [3.95, 2.71, 10.41], [2.84, 0.56, 9.91], [5.77, 10.59, 6.85], [3.76, 4.56, 3.82], [10.1, 8.26, 0.95], [1.55, 8.27, 8.39], [8.71, 4.83, 2.18], [4.88, 2.53, 5.12], [0.96, 5.93, 1.95], [0.47, 1.22, 1.01], [4.0, 9.33, 0.37], [5.66, 8.21, 5.16], [9.31, 2.07, 3.14], [3.23, 4.91, 0.95], [7.57, 7.32, 3.46], [6.05, 3.5, 2.36], [1.93, 5.51, 9.04], [4.39, 0.87, 1.74], [6.91, 8.48, 7.42], [4.38, 6.55, 9.81], [0.52, 3.63, 10.41], [7.54, 8.18, 1.07], [2.03, 7.48, 0.19], [0.06, 8.02, 3.94], [2.82, 8.05, 2.97], [5.54, 8.97, 2.29], [9.75, 10.3, 7.0], [2.88, 4.53, 6.6], [1.97, 7.2, 5.81], [6.35, 4.29, 9.82], [1.86, 2.63, 4.37], [8.98, 5.68, 4.99], [8.75, 9.1, 9.46], [9.86, 3.26, 5.74], [6.11, 9.75, 10.03], [6.36, 2.03, 0.42], [0.74, 4.89, 4.41], [7.67, 6.01, 7.19], [0.2, 3.53, 2.28], [10.02, 6.87, 8.86], [5.77, 5.96, 1.43], [6.11, 1.25, 8.91], [6.29, 5.62, 4.97], [7.76, 1.83, 6.33], [0.32, 10.11, 9.67], [6.91, 0.58, 3.48], [1.52, 9.68, 1.17], [4.52, 0.11, 4.27], [7.62, 3.62, 4.25], [6.91, 6.98, 9.78], [9.73, 7.96, 6.31], [8.74, 2.73, 0.46], [4.69, 6.22, 7.04], [8.69, 1.02, 8.82], [6.07, 3.97, 7.16], [10.7, 0.84, 5.16], [3.89, 8.62, 7.68], [0.64, 2.53, 7.71]]}}, "density": {"method": "The volume that VASP's r²SCAN+rVV10 gave after the learned potential's quench.", "known_error": "It was 4% from the measured density (root mean square) in 45 oxide glasses and dense films.", "g_per_cm3": 8.8}, "thermal_conductivity": {"method": "Calculated by the harmonic theory of Allen and Feldman, in r²SCAN+rVV10 without spin, by our plane-wave PAW DFT code. That relaxed the cell's atoms again at its volume, to 0.003 eV/Å, and found its force constants by perturbation theory, at 500 eV and Γ. They were interpolated to 4×4×4 wavevectors, with the long-ranged forces of the Born charges. A mode's diffusivity sums its couplings to the others by the heat flux, and we gave that sum's delta function a Gaussian's standard deviation of 1.2 meV, which is four spacings of the lower half of the modes. The modes have Bose–Einstein statistics, and the structure is frozen at every temperature. Anharmonicity, the long free paths of sound waves, any electrons' heat and a film's interfaces are left out.", "known_error": "It usually reads low, and it failed its check on films. For about 55 bulk oxide glasses at room temperature, it gave a median 0.8 of the measured value, and 0.65 to 1.1 for eight in ten. About a quarter of those were measured as diffusivities, which we multiplied by our own heat capacities. For 19 oxide and nitride films the median was 0.8 too, but that range was 0.5 to 1.6, and it predicted the changes between one laboratory's films no better than assuming none. In–Zn and In–Ga–Zn oxides read 0.45 to 0.75, and no oxide of Hf or Zr could be checked. Other temperatures are nearly unchecked, and the cold values can be much lower still, as Si₃N₄'s was at 100 K.", "at_300_k_w_per_m_k": 0.783, "along_x_y_and_z_at_300_k_w_per_m_k": [0.771, 0.82, 0.758], "by_temperature_w_per_m_k": {"100 K": 0.386, "150 K": 0.529, "200 K": 0.64, "250 K": 0.723, "300 K": 0.783, "400 K": 0.859, "500 K": 0.902, "600 K": 0.927}}, "dielectric_response": {"method": "Perturbation theory in r²SCAN+rVV10 by our DFT code, on a shifted 2×2×2 mesh, with the ions' part from the harmonic modes at Γ. One soft mode can dominate that part in a cell.", "known_error": "These weren't themselves checked against measurements. In 356 oxide cells both constants were a median 2% above those of a method in VASP, whose static constant erred by about 25% against measured oxides. That one was 1.6 to 1.8 times too high for five of nine films with much La or Zr, and only 0.4 to 0.6 of the four highest measured constants, those of Nb₂O₅, SrTa₂O₆, LaLuO₃ and a bismuth borate.", "electronic_dielectric_constant": 4.18, "static_dielectric_constant": 18.3, "mean_born_charges_e": {"Ge": 3.64, "Hf": 4.93, "O": -2.4}}, "run_times": ["r²SCAN+rVV10 relaxation, perturbation theory with a field and Allen–Feldman sums in our DFT code (99 atoms): 884 s on 16 vCPUs (AMD EPYC)."]}